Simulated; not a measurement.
{"fragment": "Ti(CH3CH(CH3)O)4", "formula": "TiC12H28O4", "covered_by": "Si*, 16 in the cell, or 8.8 a nm²", "face": "C54-TiSi₂(111)", "about": "Part of a network of reactions for the thermal atomic layer deposition of TiSi2 on itself. The slab was cut from the crystal at rev-vdW-DF2's lattice (a = 4.805, b = 8.267, c = 8.541 Å), and is 6.9 Å thick, with its lowest 42% of atoms held and Si outermost. In rev-vdW-DF2 it had the lowest surface energy of 26 endings of 9 low-index faces that aren't polar, each in its smallest cell, at chemical potentials midway between those of the film's equilibria with its two neighbouring solids. In rev-vdW-DF2's tests of this slab with Cl, CO and an adatom, a finer k-mesh than the energies' moved an energy of adsorption by up to 0.01 eV (1.1%), a wider cell (where the site was the same) by 0.006 eV (0.5%), and more held layers by 0.04 eV (3.5%), where the percentages are of those energies' mean size. The film is taken to be this form of the crystal, though it may grow in another, or be amorphous.", "method": "Plane-wave PAW DFT in our DFT code. rev-vdW-DF2 made the structures and vibrations, from starts that learned potentials proposed, and r²SCAN+rVV10, optB88-vdW and RPBE are single points on those structures. optB88-vdW is close kin to rev-vdW-DF2, so their agreement shows little. RPBE has no dispersion, so it binds large fragments too weakly, to the slab and to each other. A star marks what is adsorbed. Energies are electronic, with no zero-point energy unless they say so. PET-MAD ran with D3 dispersion. The slab is Ti32Si64, with its lowest 40 atoms held, in a cell of 1.82 nm² by 30 Å, with a dipole correction. Its k-mesh is 2×2 shifted for structures and 2×2 shifted for energies, which are extrapolated from a Gaussian smearing of 0.2 eV. Each energy had a search for lower electronic states. rev-vdW-DF2's also tested for a magnet, and the other methods have spin only where it found one. In a bond or a structure the slab's atoms are marked (s) and the layer's (l), and z is from the slab's highest atom under the layer alone. Atoms count as bonded within 1.22 times the sum of their covalent radii plus 0.1 Å, and hollows of different stacking aren't told apart. Wavenumbers are with the slab held still, so by the reduced mass the stretch of a bond to one of its atoms is too low, by up to about half where that atom is much the lighter. The layer is held still too, so the stretch of a heavy atom's bond to one of its light atoms can be several times too low. The layer serves as the surface. Its atoms stay near their places in the lowest arrangement found in which all touch the slab, and none of the slab's moves by over about 1.8 Å. Each energy is taken against that layer alone. Whatever the equation names is added to the whole layer. Whether such a layer would form, or last at a process's temperature, isn't tested here.", "the_layer_alone_in_rev-vdW-DF2": {"copies_by_their_bonds": {"Si to 2 Si and 1 Ti": 7, "Si to 4 Si and 2 Ti": 5, "Si to 2 Si and 2 Ti": 2, "Si to 3 Si and 2 Ti": 1, "Si to 1 Si and 1 Ti": 1}, "contacts_of_bonding_length_between_copies": {"Si–Si": 14}, "it_rebuilds_the_face": "It moves atoms of the slab by up to about 1.2 Å."}, "known_errors": ["Against 9 binding energies of H, O and small molecules on Ru, Rh and Ir, derived from measurements, the mean absolute error was 0.33 eV (29% of the mean size) in rev-vdW-DF2, 0.49 (43%) in r²SCAN+rVV10, 0.33 (29%) in optB88-vdW and 0.29 (25%) in RPBE. In rev-vdW-DF2, all of them were too strong. RPBE's error is mostly that of NH₃ and two alkanes, which it binds too weakly or not at all. In rev-vdW-DF2, 7 differences between them of over 0.2 eV (0.61 on average) were 25% off, and 100% had the right sign. So rev-vdW-DF2 missed our pass mark (0.2 eV and 25%, with differences under 50% off and 85% right in sign). Trends between faces are barely tested. No measured case had a halogen, a precursor or a large ligand, or was on Mo or a compound.", "In all 26 whole reactions that were checked against tabulated enthalpies (of metal halides, carbonyls and RuO₄), all four methods put the way from the gaseous precursor to the film too far uphill, by a mean 1.6 to 1.9 eV a molecule (47% to 57% of the mean size). Their spread doesn't show this error, and how it's shared among the steps is unknown.", "That check is of clean faces. Among spectators only two values were checked, water's binding among O on Ru and CO's barrier to burning among O on Rh (with 0.44 of a layer, against the measured 0.5), and the mean absolute error was 0.18 eV (20% of the mean size) in rev-vdW-DF2, 0.33 (37%) in r²SCAN+rVV10, 0.18 (21%) in optB88-vdW and 0.27 (30%) in RPBE. These are too few for a pass.", "A lower arrangement may exist. A fragment that is no step's reactant has seldom had such a start.", "Of 161 random states and tops on covered faces, a search twice as long from another seed found one lower by over 0.1 eV for 29 (18%), by 1.12 eV at most, and only a higher one for 25. It found one for 1 of the 2 that had none.", "In 14 random cases with no spin in the narrower cells, VASP's r²SCAN+rVV10 gave the saddles' heights over their two ends within 0.008 eV of this program's on average (1.0% of their mean size), and 0.04 eV at worst."], "search": "The learned potential PET-MAD relaxed 112 starts, and then 96 changes to the lowest. The starts brought the free molecule down onto the layer, so a lower form may lie behind a barrier. Another learned potential relaxed the lowest again, with more starts. DFT relaxed 4 of the proposed structures.", "reaction": "Ti(CH3CH(CH3)O)4(g) → Ti(CH3CH(CH3)O)4*", "its_energy_eV": {"covered": {"rev-vdW-DF2": -1.76, "r²SCAN+rVV10": -1.89, "optB88-vdW": -1.96, "RPBE": 0.21, "range": "2.17 eV, 149% of their mean size (0.20 eV without RPBE)", "signs": "differ, but only by RPBE's"}, "clean": {"rev-vdW-DF2": -1.92, "r²SCAN+rVV10": -2.08, "optB88-vdW": -2.16, "RPBE": 0.31}}, "rise_from_the_clean_face_eV": {"rev-vdW-DF2": 0.16, "r²SCAN+rVV10": 0.19, "optB88-vdW": 0.2, "RPBE": -0.1, "range": "0.30 eV, 185% of their mean size (0.04 eV without RPBE)", "signs": "differ, but only by RPBE's"}, "in_rev-vdW-DF2": {"bonded": "O to 1 Si", "bonded_on_the_clean_face": "Ti to 2 Si and 1 Ti; O to 1 Si (×2)", "bonds_to_the_slab_Å": {"O45–Si(l)": [1.8]}, "own_bonds_Å": {"C2–C6": 1.52, "C6–C8": 1.52, "Ti1–O12": 1.77, "C6–O12": 1.43, "C13–C17": 1.52, "C17–C19": 1.52, "Ti1–O23": 1.77, "C17–O23": 1.43, "C24–C28": 1.52, "C28–C30": 1.52, "Ti1–O34": 1.79, "C28–O34": 1.42, "C35–C39": 1.51, "C39–C41": 1.51, "Ti1–O45": 2.02, "C39–O45": 1.51}, "bader_charge_e": -0.16, "bader_charges_e": {"Ti1": 2.15, "C2": 0.02, "C6": 0.48, "C8": 0.02, "O12": -1.08, "C13": 0.03, "C17": 0.49, "C19": 0.03, "O23": -1.08, "C24": 0.03, "C28": 0.52, "C30": 0.03, "O34": -1.09, "C35": 0.02, "C39": 0.36, "C41": 0.01, "O45": -1.3}, "work_function_eV": {"the_layer_alone": 4.85, "with_it": 3.55}, "structure_Å": "Ti1 0.00 0.00 3.83; C2 2.46 -2.83 3.89; H3 2.38 -2.49 4.94; H4 3.12 -2.14 3.34; H5 2.92 -3.83 3.88; C6 1.08 -2.88 3.25; H7 1.17 -3.21 2.20; C8 0.10 -3.79 3.98; H9 -0.04 -3.45 5.02; H10 -0.87 -3.79 3.47; H11 0.48 -4.82 3.99; O12 0.54 -1.55 3.18; C13 -3.32 -1.59 4.78; H14 -3.01 -1.51 5.83; H15 -4.38 -1.89 4.74; H16 -2.73 -2.37 4.29; C17 -3.14 -0.26 4.07; H18 -3.45 -0.36 3.01; C19 -3.92 0.87 4.73; H20 -3.74 1.82 4.20; H21 -5.00 0.66 4.68; H22 -3.63 0.98 5.78; O23 -1.75 0.09 4.06; C24 -0.49 0.17 7.43; H25 -1.28 0.78 6.98; H26 -0.74 -0.89 7.27; H27 -0.46 0.36 8.51; C28 0.86 0.49 6.80; H29 1.10 1.56 6.97; C30 2.00 -0.36 7.36; H31 1.78 -1.43 7.22; H32 2.94 -0.13 6.86; H33 2.12 -0.17 8.44; O34 0.81 0.30 5.39; C35 2.13 3.08 3.80; H36 2.96 2.83 3.12; H37 2.20 2.46 4.70; H38 2.23 4.14 4.08; C39 0.79 2.89 3.11; H40 0.74 3.49 2.19; C41 -0.42 3.21 3.97; H42 -0.41 4.29 4.19; H43 -1.35 2.99 3.43; H44 -0.41 2.66 4.92; O45 0.70 1.46 2.63; Si(l) 1.26 1.23 0.93"}, "notes": ["Ti(CH3CH(CH3)O)4* is bound differently on the clean face (Ti to 2 Si and 1 Ti; O to 1 Si (×2)), so the two faces' values are of unlike states."], "run_times": ["a search for a fragment's layers with the learned potential PET-MAD (136 atoms): 6,369 s on 16 vCPUs (AMD EPYC).", "anneals by molecular dynamics, and relaxations with a learned potential, and not DFT (112 atoms): 98 s on one shared H100.", "relaxations with a learned potential, and not DFT, 2 runs (112 to 157 atoms): 3 to 63 s each on one shared H100.", "rev-vdW-DF2 relaxation of a slab in our DFT code, 8 runs (112 to 157 atoms): 106 to 1,847 s each on 16 vCPUs (AMD EPYC, Intel Xeon).", "rev-vdW-DF2 single point on a slab in our DFT code, with a search for lower electronic states, 4 runs (112 to 157 atoms): 86 to 552 s each on 16 vCPUs (AMD EPYC, Intel Xeon).", "a search for a fragment's poses with the learned potential PET-MAD (157 atoms): 2,780 s on 16 vCPUs (AMD EPYC).", "r²SCAN+rVV10 single point on a slab in our DFT code, with a search for lower electronic states, 2 runs (112 to 157 atoms): 179 to 449 s each on 16 vCPUs (AMD EPYC, Intel Xeon).", "optB88-vdW single point on a slab in our DFT code, with a search for lower electronic states, 2 runs (112 to 157 atoms): 123 to 130 s each on 16 vCPUs (AMD EPYC, Intel Xeon).", "RPBE single point on a slab in our DFT code, with a search for lower electronic states, 2 runs (112 to 157 atoms): 34 to 75 s each on 16 vCPUs (AMD EPYC, Intel Xeon).", "rev-vdW-DF2 force constants of an adsorbate by finite differences in our DFT code, 8 runs (157 atoms): 1,103 to 3,001 s each on 16 vCPUs (AMD EPYC, Intel Xeon)."]}